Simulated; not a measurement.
{"formula": "SnS", "space_group": "Fm-3m", "property": "surface energy and work function", "of": {"face": "(1 1 1)", "termination": "half a plane of Sn, with S at 1.68 Å beneath it as cut"}, "method": {"name": "r²SCAN on a slab", "program": "dft"}, "notes": ["The cut leaves half of one plane on each side, and a face that ends in a whole plane can have very different values.", "The cut breaks 20.5 Sn–S (2.91 Å) bonds per nm², for the two new faces together.", "The slab is bare and stoichiometric. A learned potential (PET-OMat) chose its cut and starting positions, from which r²SCAN relaxed it.", "The values leave out spin–orbit coupling.", "The remaining notes are on the crystal's structure and ground state.", "The ground state's two gaps alone don't show whether spin–orbit coupling has inverted the bands."], "caution": "Some of these results are doubtful; see the notes after them.", "values": {"surface_energy_J_per_m2": null, "work_function_eV": null}, "structure": {"cell": {"a": 5.811}, "sites": [["Sn", "4a", 0, 0, 0], ["S", "4b", 0.5, 0.5, 0.5]], "relaxed_in": "r²SCAN", "starting_structure": "a calculated one from the Materials Project", "slab": {"atoms": 20, "thickness_A": 16.8, "surface_cell": {"a": 4.11, "b": 7.12, "gamma": 90.0}}}, "ground_state": {"method": "r²SCAN", "program": "dft", "energy_above_hull_meV_per_atom": 96, "magnetic_order": "none"}, "notes_on_the_results": {"notes": ["More than 3.5 Å below the face, neighbouring atoms move 0.8 Å against each other as the slab relaxes, so it may no longer be a piece of this crystal. So its figures are unreliable, and none is given as a value.", "The remaining notes are on the crystal's structure and ground state.", "The crystal lies 96 meV per atom above another structure of this formula, a measured one (COD 8104281) in space group Pnma.", "The ground state's bands, in r²SCAN, touch or overlap only slightly, and that functional can close a real gap."], "on_the_method": {"known_error": "None applies, since it gives no value."}}, "run_times": {"this_property": ["The learned potential PET-OMat, first guess at the structure, which DFT may not use (2 atoms): 8 s on 4 vCPUs (Intel Xeon).", "The learned potential PET-OMat, screening and relaxations of candidate slabs, 3 runs (at most 128 atoms): from 22 s (1 face) to 47 s (7 faces) on 16 vCPUs (Intel Xeon), summing to 99 s.", "r²SCAN relaxation in a fixed cell, 5 runs (cell with vacuum): from 9 s (10 atoms, 81 k-points, 5 steps) to 50 s (20 atoms, 54 k-points, 11 steps) on 16 vCPUs (AMD EPYC), summing to 2.8 min.", "r²SCAN single point, 5 runs: from 15 s (2 atoms, 5,000 k-points) to 73 s (4 atoms, 2,240 k-points) on 4 vCPUs (AMD EPYC), summing to 2.8 min.", "r²SCAN single point, 4 runs (cell with vacuum): from 26 s (20 atoms, 112 k-points) to 69 s (48 atoms, 50 k-points) on 16 vCPUs (AMD EPYC), summing to 2.5 min.", "r²SCAN single point with band energies (10 atoms, 196 k-points, bands at 23 k-points, cell with vacuum): 26 s on 4 vCPUs (AMD EPYC).", "r²SCAN single point with band energies (48 atoms, 50 k-points, bands at 18 k-points, cell with vacuum): 66 s on 16 vCPUs (AMD EPYC).", "Together these used 2.4 vCPU-hours.", "These runs were for 5 cuts of its faces together."]}}